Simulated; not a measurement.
{"material": "amorphous Hf₄₈Si₃₅Al₁₇ oxide", "family": "amorphous high-κ oxides", "design": {"base": "Hf", "second": "Al", "second_percent": 17, "third": "Si", "third_percent": 35, "fourth": null, "fourth_percent": 0, "nitrogen": 0}, "nominal_atomic_percent": {"Al": 5.83, "Hf": 16.47, "O": 65.69, "Si": 12.01}, "method": "One cell of this glass, which learned potentials quenched from the melt and DFT then relaxed. One cell's values scatter about the glass's. Springs kept the hot anions from pairing. So fast a quench leaves more disorder than a real glass has, and the composition may really crystallise or unmix. VASP then calculated the cells in r²SCAN+rVV10 at one k-point, without spin. A cell counts as relaxed if no force is over 0.15 eV/Å. A learned potential proposes how the ions follow a strain or a field, and directions in which it slides are pinned. That can leave one cell's modulus a fifth too high. The moduli are Voigt's averages, an upper bound. Neighbours are counted within 1.32 times the cation's usual distance to its three nearest anions, and their means are over the cations. The mean bond length averages each kind of bond's median. The formation energy is from the elements' crystals and molecules, whose runs had their own cutoff and k-meshes, with no correction. The electrons' responses are plain r²SCAN's. The spectrum is of independent electrons on a finer mesh, with the empty bands raised by HSE06's shift. Tauc's line is fitted where α is 30,000 to 200,000 per cm, and no gap is given where it ends well below the cells' lowest transitions. The index is at 633 nm, from ε∞ in a finite field, with that spectrum's dispersion.", "check_against_measurements": {"summary": "Against measurements on dense films and bulk glasses of oxides and oxynitrides, this method's mean error, and its root-mean-square error in a change, were: density 1% low and 5% (45 cases); Young's modulus 18% low and 21% (29 cases); index 1% high and 3% (34 cases); dielectric constant κ 3% low and 37% (76 cases); Tauc gap 13% low and 23% (31 cases, and 1 with no value). Over amorphous materials of all sorts, they were 1% high and 2% for 50 bond lengths, and 1% high and 13% for 53 coordination numbers. No formation energy or thermal conductivity was compared.", "properties": {"density": {"bar": "met", "least_change_taken_as_resolved": "12%"}, "Young's modulus": {"bar": "missed, with an error in a change of 21% (23% among films), against a bar of 11% and 64% for predicting no change", "least_change_taken_as_resolved": "26%"}, "refractive index": {"bar": "missed, with an error in a change of 4.1% among films, against a bar of 3.5% and 19% for predicting no change", "least_change_taken_as_resolved": "7%"}, "dielectric constant κ": {"bar": "missed, with an error in a change of 37% (45% among films), against a bar of 15% and 90% for predicting no change", "least_change_taken_as_resolved": "57%"}, "Tauc gap": {"bar": "missed, with an error in a change of 23%, against a bar of 9% and 39% for predicting no change", "least_change_taken_as_resolved": "26%"}, "mean bond length": {"bar": "missed, with an error in a change of 2.7% among films, against a bar of 2% and 22% for predicting no change", "least_change_taken_as_resolved": "4%"}, "mean coordination number": {"bar": "missed, with an error in a change of 13% (15% among films), against a bar of 10% and 69% for predicting no change", "least_change_taken_as_resolved": "17%"}}}, "atoms_in_the_cell": {"Al": 6, "Hf": 16, "O": 65, "Si": 12}, "density_g_per_cm3": 5.636, "youngs_modulus_gpa": 114.4, "mean_coordination": 5.029, "mean_bond_length_angstrom": 1.903, "formation_energy_ev_per_atom": -3.324, "static_dielectric_constant": 9.611, "refractive_index": 1.785, "tauc_gap_ev": 5.764, "bulk_modulus_gpa": 90.328, "shear_modulus_gpa": 44.378, "electronic_dielectric_constant": 3.118, "hse06_gap_between_levels_at_gamma_ev": 5.291, "failures": [], "structure_from_the_learned_potential": {"cubic_cell_side_angstrom": 10.918, "positions_angstrom": {"Al": [[9.629, 3.131, 1.19], [9.815, 8.257, 10.179], [8.502, 1.286, 2.607], [6.579, 8.254, 5.74], [3.14, 3.152, 8.06], [6.106, 3.574, 9.118]], "Hf": [[6.159, 3.612, 1.082], [5.815, 6.941, 2.906], [0.49, 10.358, 2.22], [1.072, 6.354, 9.197], [9.31, 10.574, 4.982], [2.414, 9.159, 0.06], [6.414, 8.046, 8.812], [7.849, 6.303, 0.573], [10.724, 5.846, 1.914], [3.537, 1.263, 1.862], [4.805, 0.403, 9.482], [0.542, 2.252, 3.789], [4.368, 5.94, 7.156], [10.287, 0.668, 10.203], [2.822, 7.29, 3.86], [3.072, 4.542, 2.107]], "O": [[9.809, 7.005, 6.143], [4.318, 4.952, 0.436], [2.937, 4.031, 6.547], [5.309, 1.256, 5.314], [9.836, 7.167, 0.676], [8.046, 7.469, 9.854], [4.256, 5.659, 3.111], [6.579, 6.907, 4.645], [5.406, 7.743, 7.063], [2.272, 2.954, 0.862], [5.61, 2.258, 10.299], [9.919, 9.691, 6.593], [4.572, 2.956, 2.178], [9.614, 9.64, 2.961], [7.795, 8.376, 7.233], [3.16, 10.712, 4.995], [1.631, 8.533, 4.883], [0.639, 5.183, 5.467], [2.227, 3.693, 3.893], [6.229, 0.766, 8.12], [10.801, 5.326, 7.989], [5.161, 6.488, 9.224], [0.893, 2.622, 5.676], [1.888, 3.566, 9.167], [8.84, 1.17, 8.86], [7.368, 0.669, 3.789], [1.01, 10.723, 0.35], [7.101, 3.147, 5.135], [9.859, 1.12, 1.458], [8.997, 4.526, 6.225], [3.836, 0.072, 0.372], [6.919, 4.577, 10.34], [8.229, 8.833, 4.691], [10.226, 7.871, 8.49], [6.766, 5.195, 2.06], [1.728, 6.052, 2.539], [7.701, 7.783, 2.208], [5.858, 7.124, 0.64], [7.958, 0.943, 6.232], [1.017, 5.152, 0.055], [7.88, 2.598, 1.633], [4.625, 3.994, 8.352], [0.88, 8.126, 10.244], [9.601, 1.54, 3.996], [0.487, 10.821, 4.55], [1.717, 1.028, 2.701], [9.214, 4.819, 0.916], [9.444, 9.884, 10.525], [10.717, 2.798, 10.701], [3.468, 6.436, 5.488], [2.987, 10.063, 9.129], [10.728, 3.698, 2.53], [4.335, 8.248, 3.15], [7.343, 3.05, 7.786], [1.801, 8.957, 2.041], [4.667, 0.22, 3.027], [5.703, 9.603, 9.678], [1.629, 10.313, 6.919], [5.696, 9.654, 5.16], [6.368, 5.192, 6.816], [2.687, 6.377, 8.237], [9.891, 6.954, 3.345], [3.293, 1.36, 8.129], [0.785, 0.801, 8.847], [3.328, 7.387, 0.028]], "Si": [[7.663, 1.37, 7.846], [4.727, 10.775, 4.606], [1.748, 10.041, 5.354], [6.853, 1.555, 5.069], [7.445, 4.126, 6.411], [9.447, 8.235, 7.129], [1.266, 3.538, 10.623], [1.764, 3.996, 5.466], [10.293, 5.495, 6.476], [4.614, 6.453, 10.761], [2.096, 0.173, 8.225], [8.832, 8.173, 3.298]]}}, "structure_relaxed_by_dft": {"cubic_cell_side_angstrom": 10.899, "positions_angstrom": {"Al": [[9.609, 3.114, 1.195], [9.807, 8.249, 10.177], [8.486, 1.274, 2.61], [6.576, 8.24, 5.731], [3.141, 3.147, 8.033], [6.101, 3.59, 9.102]], "Hf": [[6.142, 3.605, 1.08], [5.808, 6.942, 2.89], [0.491, 10.335, 2.218], [1.064, 6.383, 9.193], [9.29, 10.562, 4.972], [2.434, 9.155, 0.074], [6.399, 8.029, 8.794], [7.841, 6.286, 0.559], [10.696, 5.813, 1.928], [3.521, 1.275, 1.849], [4.794, 0.402, 9.467], [0.547, 2.239, 3.804], [4.354, 5.936, 7.136], [10.28, 0.673, 10.199], [2.808, 7.295, 3.829], [3.051, 4.545, 2.086]], "O": [[9.798, 6.992, 6.136], [4.311, 4.93, 0.422], [2.962, 4.043, 6.525], [5.286, 1.259, 5.308], [9.837, 7.133, 0.664], [8.04, 7.471, 9.834], [4.229, 5.68, 3.079], [6.58, 6.893, 4.633], [5.392, 7.732, 7.042], [2.27, 2.939, 0.845], [5.61, 2.26, 10.277], [9.904, 9.682, 6.584], [4.557, 2.965, 2.176], [9.6, 9.616, 2.967], [7.786, 8.358, 7.23], [3.146, 10.677, 4.969], [1.594, 8.505, 4.877], [0.636, 5.164, 5.457], [2.227, 3.692, 3.878], [6.225, 0.743, 8.108], [10.792, 5.317, 7.99], [5.152, 6.468, 9.196], [0.928, 2.606, 5.69], [1.881, 3.539, 9.133], [8.833, 1.165, 8.851], [7.353, 0.652, 3.787], [1.029, 10.717, 0.356], [7.092, 3.14, 5.123], [9.849, 1.11, 1.469], [8.987, 4.513, 6.221], [3.841, 0.066, 0.374], [6.909, 4.59, 10.32], [8.203, 8.824, 4.693], [10.219, 7.856, 8.486], [6.753, 5.191, 2.049], [1.709, 6.044, 2.534], [7.685, 7.779, 2.19], [5.843, 7.107, 0.633], [7.944, 0.94, 6.224], [1.027, 5.14, 0.057], [7.862, 2.581, 1.631], [4.611, 3.995, 8.351], [0.878, 8.15, 10.246], [9.576, 1.55, 4.001], [0.482, 10.814, 4.541], [1.717, 1.028, 2.7], [9.19, 4.794, 0.917], [9.437, 9.872, 10.554], [10.694, 2.789, 10.683], [3.452, 6.435, 5.46], [2.981, 10.045, 9.117], [10.718, 3.681, 2.526], [4.338, 8.263, 3.141], [7.325, 3.041, 7.771], [1.815, 8.94, 2.056], [4.657, 0.232, 3.016], [5.673, 9.576, 9.67], [1.634, 10.277, 6.911], [5.693, 9.649, 5.174], [6.353, 5.186, 6.808], [2.67, 6.383, 8.22], [9.853, 6.925, 3.348], [3.294, 1.357, 8.104], [0.784, 0.799, 8.833], [3.306, 7.357, 0.021]], "Si": [[7.654, 1.365, 7.837], [4.716, 10.752, 4.593], [1.733, 10.014, 5.343], [6.833, 1.548, 5.061], [7.433, 4.121, 6.396], [9.438, 8.222, 7.119], [1.263, 3.527, 10.589], [1.779, 3.995, 5.454], [10.281, 5.481, 6.475], [4.602, 6.432, 10.731], [2.096, 0.174, 8.206], [8.804, 8.156, 3.3]]}}, "run_times": ["melt and quench on the learned potential PET-MAD-S 1.6 (with VASP's single points, to correct its pressure), 6 runs (99 to 102 atoms): 3,233 to 9,549 s each on 4 vCPUs (AMD EPYC, Intel Xeon).", "r²SCAN+rVV10 relaxation in VASP, 6 runs (99 to 102 atoms): 239 to 411 s each on 16 vCPUs (AMD EPYC, Intel Xeon).", "r²SCAN response to a field in VASP, 4 runs (99 to 102 atoms): 701 to 1,880 s each on 16 vCPUs (AMD EPYC, Intel Xeon).", "r²SCAN+rVV10 force constants in VASP, 4 runs (99 to 102 atoms): 400 to 926 s each on 16 vCPUs (AMD EPYC).", "r²SCAN+rVV10 elastic constants in VASP, 6 runs (99 to 102 atoms): 681 to 2,425 s each on 16 vCPUs (AMD EPYC, Intel Xeon).", "HSE06 levels in VASP, 4 runs (99 to 102 atoms): 122 to 245 s each on 16 vCPUs (AMD EPYC, Intel Xeon).", "r²SCAN optical spectrum in VASP, 4 runs (99 to 102 atoms): 461 to 702 s each on 16 vCPUs (AMD EPYC, Intel Xeon)."]}